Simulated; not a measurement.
{"formula": "Y2Cu2O2SeS", "space_group": "P4mm", "property": "Seebeck coefficient against doping and temperature", "of": {"carriers": "electrons"}, "method": {"name": "Boltzmann equation at a constant relaxation time, on r²SCAN's bands with spin–orbit coupling", "program": "The DFT code and BoltzTraP2 26.3.1", "known_error": "In our only tests with gaps over 1 eV in r²SCAN, on three oxides and TiCoSb, whose gaps reach 2.2 eV, it fell short of all 14 measured coefficients, typically by a third. Our checks add no k-points between the lines that a note describes, so a value can occasionally be off by several times what they show, above all where many bands cross near an edge, as in a supercell."}, "notes": ["Each mass is that of one parabolic band with as many electrons and the same conductivity or Seebeck coefficient.", "The values without an axis are for grains of all orientations side by side.", "While one sign of carrier conducts, the coefficient depends on how the relaxation time changes with energy, and not on its length. The second set of values has scattering in proportion to the density of states, which in doped crystals missed measurements by more, nearly always falling short, and sometimes had the wrong sign.", "Doping only moves the Fermi level in the static crystal's bands, which is crude at 10²¹ per cm³. Phonon drag and polarons are left out, and whether the crystal can be so doped or so heated isn't calculated.", "The remaining notes are on the crystal's structure and ground state.", "r²SCAN puts Cu's and Ag's filled d levels too high, so such a compound's gap is typically 0.6 to 1.1 eV too narrow, and can close."], "caution": "Some of these results are doubtful; see the notes after them.", "structure": {"cell": {"a": 3.842, "c": 8.544}, "sites": [["Y", "1a", 0, 0, 0], ["Y", "1b", 0.5, 0.5, 0.2635], ["Cu", "2c", 0.5, 0, 0.6544], ["O", "2c", 0.5, 0, 0.1316], ["Se", "1a", 0, 0, 0.46], ["S", "1b", 0.5, 0.5, 0.8146]], "relaxed_in": "r²SCAN", "starting_structure": "a calculated one from the Open Quantum Materials Database"}, "values": {"net_doping_per_cm3": [1e+18, 1e+19, 1e+20, 1e+21], "seebeck_coefficient_microvolt_per_K": {"300 K": [-364, -179, -56, null], "600 K": [-461, -268, -111, -69], "900 K": [-530, -335, -166, -102]}, "seebeck_coefficient_with_scattering_by_density_of_states_microvolt_per_K": {"300 K": [-313, -131, -19, null], "600 K": [-399, -206, -48, 40], "900 K": [-453, -258, -82, 28]}, "seebeck_coefficient_by_axis_microvolt_per_K": {"a": {"300 K": [-366, -180, -59, null], "600 K": [-465, -272, -116, -60], "900 K": [-535, -340, -171, -94]}, "c": {"300 K": [-359, -173, -44, null], "600 K": [-446, -252, -85, -134], "900 K": [-506, -311, -140, -151]}}, "conductivity_over_relaxation_time_1e18_per_ohm_m_s": {"300 K": [0.074, 0.72, 5.8, null], "600 K": [0.065, 0.64, 5.4, 27], "900 K": [0.056, 0.55, 4.7, 25]}, "conductivity_over_relaxation_time_by_axis_1e18_per_ohm_m_s": {"a": {"300 K": [0.086, 0.84, 7.1, null], "600 K": [0.078, 0.76, 6.6, 35], "900 K": [0.068, 0.67, 5.9, 33]}, "c": {"300 K": [0.049, 0.47, 3.3, null], "600 K": [0.04, 0.39, 2.9, 9.8], "900 K": [0.031, 0.3, 2.3, 11]}}, "undoped_seebeck_coefficient_microvolt_per_K": {"900 K": -567}, "undoped_seebeck_coefficient_with_scattering_by_density_of_states_microvolt_per_K": {"900 K": -1001}, "undoped_seebeck_coefficient_by_axis_microvolt_per_K": {"a": {"900 K": -507}, "c": {"900 K": -881}}, "undoped_conductivity_over_relaxation_time_1e18_per_ohm_m_s": {"900 K": 7.7e-05}, "undoped_conductivity_over_relaxation_time_by_axis_1e18_per_ohm_m_s": {"a": {"900 K": 9.8e-05}, "c": {"900 K": 3.7e-05}}, "undoped_carriers_of_each_sign_per_cm3": {"900 K": 1100000000000000.0}, "fermi_level_above_the_conduction_band_bottom_eV": {"300 K": [-0.04, 0.03, 0.18, null], "600 K": [-0.15, -0.02, 0.16, 0.48], "900 K": [-0.28, -0.1, 0.12, 0.44]}, "conductivity_mass_in_electron_masses": {"300 K": [0.38, 0.39, 0.48, null], "600 K": [0.43, 0.44, 0.52, 1.1], "900 K": [0.51, 0.52, 0.6, 1.1]}, "seebeck_mass_in_electron_masses": {"300 K": [0.37, 0.37, 0.41, null], "600 K": [0.39, 0.39, 0.44, 1.2], "900 K": [0.44, 0.45, 0.51, 1.2]}, "highest_power_factor_over_relaxation_time_1e10_W_per_m_K2_s": {"300 K": 2.8, "600 K": 13, "900 K": 26}, "doping_at_that_power_factor_per_cm3": {"300 K": 9e+20, "600 K": 1e+21, "900 K": 1e+21}, "seebeck_coefficient_at_that_power_factor_microvolt_per_K": {"300 K": -33, "600 K": -69, "900 K": -102}, "with_a_coefficient_of_at_least_100_microvolt_per_K": {"highest_power_factor_over_relaxation_time_1e10_W_per_m_K2_s": {"300 K": 2.4, "600 K": 6.7}, "doping_at_that_power_factor_per_cm3": {"300 K": 2e+19, "600 K": 7e+19}, "seebeck_coefficient_at_that_power_factor_microvolt_per_K": {"300 K": -137, "600 K": -133}}, "gap_of_these_bands_eV": 1.83}, "ground_state": {"method": "r²SCAN", "program": "dft", "energy_above_hull_meV_per_atom": 42, "magnetic_order": "none"}, "notes_on_the_results": {"notes": ["The bands have a gap of 1.83 eV, against a gap of 1.86 eV without spin–orbit coupling.", "Within 0.3 eV of their bottom, the conduction bands have minima at Γ (one valley).", "The sums count the calculated bands' states within 1.2 eV of the band edges, with BoltzTraP2's limit on the Fermi function's argument (fd._FD_XMAX) set to 60. For the second set, our script finds the mean squared velocity at each energy in bins of 0.005 meV, on up to eight randomly shifted k-meshes.", "BoltzTraP2 interpolated the bands from 313 k-points that symmetry leaves distinct, and misses further points near the edges by about 1 meV. The crystal's lattice planes lie up to 8.5 Å apart, so each k-point near a band edge was put on a line of 12 across the zone, at right angles to those planes. As a check, the sums were repeated with lines of half as many, and with a Fourier series that is smoother from one line to the next, each time with other random shifts. That changes the given tables of Seebeck coefficients and conductivities by 1% or less, with a coefficient's size taken as at least 86 μV/K and at most 500.", "The undoped values hang on the gap, and the coefficient above all on the assumption that electrons and holes have the same relaxation time. At 900 K they hold only for a perfect crystal, since a real one's defects can outnumber so few carriers. At 300 and 600 K so few carriers cross the gap that they aren't given.", "A null Seebeck coefficient at one doping is where the Fermi level would lie over 0.5 eV beyond the gap, which wasn't calculated.", "The highest power factor is sought among the dopings of 10¹⁷ to 10²¹ per cm³ that give the coefficient the carriers' own sign, and leave the Fermi level within 0.5 eV of the gap. At 300, 600 and 900 K it is still rising at one of those limits. At 300 and 600 K its coefficient is under 100 μV/K in size, so the carriers' own conduction of heat would leave a poor thermoelectric."]}, "run_times": {"this_property": ["r²SCAN+SOC single point with band energies, 3 runs (8 atoms, 72 k-points): from 12 s (bands at 61 k-points) to 27 s (bands at 49 k-points) on 16 vCPUs, summing to 55 s.", "r²SCAN+SOC single point with band energies (8 atoms, 72 k-points, bands at 193 k-points): 2.9 min on 4 vCPUs (Intel Xeon).", "BoltzTraP2, band interpolation and Boltzmann transport, 3 runs (8 atoms, 14 bands): from 24 s (313 irreducible k-points) to 27 s (231 irreducible k-points) on 4 vCPUs (AMD EPYC), summing to 77 s.", "BoltzTraP2, band interpolation and search for valleys (8 atoms, 14 bands, 126 irreducible k-points): 3 s on 4 vCPUs (Intel Xeon).", "Together these used 32 vCPU-minutes."]}}